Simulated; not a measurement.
{"formula": "FeNiCuGe2", "space_group": "Pmma", "property": "magnetocrystalline anisotropy and orbital moments", "method": {"name": "r²SCAN with spin–orbit coupling, in the projected form, by second variation, summed by tetrahedra, without the spins' canting", "program": "dft", "known_error": "On 20 ferromagnetic metals in our tests, given their measured structures and orders, it had the measured easy direction for 16 and the anisotropy constant within a factor of two for 10, but another order can reverse its sign. r²SCAN has no unique form for spins that can tilt. On 60 random magnets with small cells, in the DFT code but with smearing, older PAW data and coarser k-meshes, the spin–orbit part in its multicollinear form, which we trust less, differed from the projected form's by a median of 21%, and had the other sign for 6."}, "notes": ["The anisotropy is for 0 K, and includes the dipolar energy. We haven't tested the orbital moments against measurements.", "An element's sites are numbered as they come in the structure.", "The remaining notes are on the crystal's structure and ground state.", "r²SCAN puts the magnetic metals Cr, Fe and Co too low in energy beside many of their compounds, so one that has been made can seem unstable, most of all where that element is among its competing phases.", "r²SCAN can give a metal moments that are too large, or that the real one lacks, and can choose the wrong order."], "structure": {"cell": {"a": 4.996, "b": 3.875, "c": 6.78}, "sites": [["Fe", "2a", 0, 0, 0], ["Ni", "2e", 0.25, 0, 0.3391], ["Cu", "2d", 0, 0.5, 0.5], ["Ge", "2e", 0.25, 0, 0.6882], ["Ge", "2f", 0.25, 0.5, 0.1283]], "relaxed_in": "r²SCAN", "starting_structure": "a calculated one, made by putting other elements into a structure from the Materials Project or the Crystallography Open Database and relaxing it with the learned potential PET-OMat"}, "values": {"anisotropy_constant_MJ_per_m3": 0.18, "anisotropy_energy_meV_per_magnetic_atom": 0.073, "easy_axis": "c", "hard_axis": "a", "direction_is_clear_of_the_k_point_error": true, "orbital_moments_μB": {"spins along c": {"Fe": 0.049, "Ni": 0.011}, "spins along b": {"Fe": 0.037, "Ni": 0.011}}}, "ground_state": {"method": "r²SCAN", "program": "dft", "energy_above_hull_meV_per_atom": 40, "magnetic_order": "antiferromagnetic"}, "notes_on_the_results": {"notes": ["In the calculated order, spins are parallel out to 2.50 Å, and opposed in all of the Fe–Fe pairs at 3.87 Å and in all at 4.61 Å. The real crystal's pattern can be another.", "Spin–orbit coupling is added to the collinear state by second variation. In r²SCAN the spin moments within atomic spheres are Fe ±2.21, Ni ±0.09, Ge1 ±0.04 μB.", "The easiest direction is c. Spins along b cost 0.073 meV per magnetic atom more, and along a, the hardest, 0.080. The barrier between the first two is K = 0.179 MJ/m³, to within about 0.008 from the k-points and how they are summed.", "In meV per magnetic atom, the energy along b less that along c is made of +0.056 from spin–orbit coupling in second variation with smearing, −0.001 from removing the smearing and +0.019 from the dipolar fields between the atoms (without a sample's shape). Half the change in each element's spin–orbit energy is Fe −0.036, Ni +0.025, Cu +0.006, Ge +0.062. That splits what two elements cause together equally between them, and would add up to the first part if second order were exact.", "Orbital moments are means over a site's atoms, projected on orthogonalised (Löwdin) atomic orbitals, in second variation, and positive where parallel to the atom's spin.", "The dipolar part is summed over the spin density of the run without spin–orbit coupling. It leaves out each atom's field on itself, taking an atom to be all the points that lie nearest to it.", "In its projected form, r²SCAN sees the spin density only along the direction that is being tested, so a tilt of the spins away from that direction has no exchange field. Symmetry lets the spins cant when they lie along some of these directions. The projected form leaves out the energy of that canting, which can exceed the whole anisotropy, and reverse its sign.", "The finest k-mesh has 1,440 points. The directions' energies are summed on it by tetrahedra, which have no smearing but converge more slowly with the k-mesh. The density, the spin and orbital moments and the elements' shares have a Gaussian smearing of 0.1 eV. The PAW data and the cutoff, of 561 eV, are the defaults of the DFT code."]}, "run_times": {"this_property": ["r²SCAN single point (20 atoms, 180 k-points, spin-polarised): 40 s on 8 vCPUs (Intel Xeon).", "NumPy and SciPy, dipolar sum over the spin density: 8 s on 8 vCPUs (Intel Xeon).", "r²SCAN single point with force-theorem magnetic anisotropy, continued from the converged state (20 atoms, 180 k-points, 1,440-point k-mesh for the non-self-consistent bands, spin-polarised): 7.9 min on 8 vCPUs (Intel Xeon).", "Together these used 70 vCPU-minutes."]}}